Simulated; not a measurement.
{"fragment": "cyclo[CH(CH2CH3)CH2CH2CH2CH2]", "formula": "C7H14", "face": "CsCl-type RuSi(110)", "about": "Part of a network of reactions for the thermal atomic layer deposition of RuSi on itself. The slab was cut from the crystal at rev-vdW-DF2's lattice (a = 2.931 Å), and is 6.3 Å thick, with its lowest 50% of atoms held and Ru and Si outermost. In rev-vdW-DF2 it had the lowest surface energy of 8 endings of 5 low-index faces that aren't polar, each in its smallest cell, at chemical potentials midway between those of the film's equilibria with its two neighbouring solids. In rev-vdW-DF2's tests of this slab with Cl, CO and an adatom, a finer k-mesh than the energies' moved an energy of adsorption by up to 0.03 eV (1.5%), a wider cell (where the site was the same) by 0.02 eV (1.1%), and more held layers by 0.04 eV (2.2%), where the percentages are of those energies' mean size. The film is taken to be this form of the crystal, though it may grow in another, or be amorphous.", "method": "Plane-wave PAW DFT. rev-vdW-DF2 made the structures and vibrations, from starts that learned potentials proposed, and r²SCAN+rVV10, optB88-vdW and RPBE are single points on those structures. optB88-vdW is close kin to rev-vdW-DF2, so their agreement shows little, and RPBE has no dispersion, so it binds large fragments too weakly. A star marks what is adsorbed. Each fragment is alone in its cell on a clean face, where a film that grows is crowded and rough. Energies are electronic, with no zero-point energy unless they say so. The slab is Ru32Si32, with its lowest 32 atoms held, in a cell of 0.97 nm² by 25 Å, with a dipole correction. Its k-mesh is 2×2 shifted for structures and 3×3 for energies, which are extrapolated from a Gaussian smearing of 0.2 eV. Each energy had a search for lower electronic states. rev-vdW-DF2's also tested for a magnet, and the other methods have spin only where it found one. Free molecules and solids were relaxed in rev-vdW-DF2 too, in cells and meshes of their own, and each method has one cutoff for them and the slab. Atoms count as bonded within 1.22 times the sum of their covalent radii plus 0.1 Å, and hollows of different stacking aren't told apart. Wavenumbers are with the slab held still, so by the reduced mass the stretch of a bond to one of its atoms is too low, by up to about half where that atom is much the lighter.", "search": "The learned potential PET-MAD relaxed 64 starts, which were made by docking it at random sites. It then tried 32 changes to the lowest. Another learned potential relaxed 96 more starts. DFT relaxed 5 of the proposed structures.", "known_errors": ["Against 9 binding energies of H, O and small molecules on Ru, Rh and Ir, derived from measurements, the mean absolute error was 0.33 eV (29% of the mean size) in rev-vdW-DF2, 0.49 (43%) in r²SCAN+rVV10, 0.33 (29%) in optB88-vdW and 0.29 (25%) in RPBE. In rev-vdW-DF2, all of them were too strong. RPBE's error is mostly that of NH₃ and two alkanes, which it binds too weakly or not at all. In rev-vdW-DF2, 7 differences between them of over 0.2 eV (0.61 on average) were 25% off, and 100% had the right sign. So rev-vdW-DF2 missed our pass mark (0.2 eV and 25%, with differences under 50% off and 85% right in sign). Trends between faces are barely tested. No measured case had a halogen, a precursor or a large ligand, or was on Mo or a compound.", "A random 75 early fragments were searched again, about three times as hard and from another seed. In rev-vdW-DF2 that found a state over 0.1 eV lower (3% of a mean formation energy) in 6 of them, by at most 0.8 eV. The larger ones among them had had about 50 to 65 starts on PET-MAD, where later ones have 112."], "adsorption_energy_eV": {"reaction": "cyclo[CH(CH2CH3)CH2CH2CH2CH2](g) → cyclo[CH(CH2CH3)CH2CH2CH2CH2]*", "rev-vdW-DF2": -0.76, "r²SCAN+rVV10": -0.88, "optB88-vdW": -0.84, "RPBE": 0.45, "range": "1.33 eV, 182% of their mean size (0.12 eV without RPBE)", "signs": "differ, but only by RPBE's"}, "formation_energy_eV": {"reaction": "7 CH4(g) → cyclo[CH(CH2CH3)CH2CH2CH2CH2]* + 7 H2(g)", "rev-vdW-DF2": 3.88, "r²SCAN+rVV10": 4.38, "optB88-vdW": 3.81, "RPBE": 6.12, "range": "2.31 eV, 51% of their mean size (0.57 eV without RPBE)", "signs": "agree"}, "desorption": {"about": "Whole, by detailed balance with an ideal gas, assuming that every collision sticks with no barrier, on 15 sites a nm². It may react sooner. The adsorbate's atoms vibrate harmonically on a rigid slab, with imaginary modes and those under 50 cm⁻¹ raised to that, which understates the entropy of what is loosely bound.", "°C": [200, 300, 400], "rev-vdW-DF2_zero_point_change_on_adsorbing_eV": -0.06, "free_energy_of_adsorption_at_10_Pa_eV": {"rev-vdW-DF2": [0.51, 0.78, 1.04], "r²SCAN+rVV10": [0.38, 0.65, 0.92], "optB88-vdW": [0.42, 0.69, 0.96]}, "log10_rate_constant_per_s": {"rev-vdW-DF2": [9.3, 10.7, 11.7], "r²SCAN+rVV10": [8.0, 9.6, 10.7], "optB88-vdW": [8.4, 10.0, 11.0], "range": [1.3, 1.1, 1.0]}, "unbound_at_this_structure_or_too_weakly_bound_for_a_rate_in": ["RPBE"]}, "in_rev-vdW-DF2": {"bonded": "no bond to the slab", "bonds_to_the_slab_Å": "none, and the nearest contact is 2.13 Å", "own_bonds_Å": {"C1–C5": 1.52, "C5–C8": 1.52, "C8–H9": 1.14, "C8–C10": 1.53, "C10–C13": 1.53, "C13–C16": 1.54, "C8–C19": 1.54, "C16–C19": 1.55}, "bader_charge_e": -0.01, "bader_charges_e": {"C1": 0.02, "C5": 0.05, "C8": 0.04, "C10": 0.03, "C13": 0.03, "C16": 0.03, "C19": 0.02}, "work_function_eV": {"clean": 5.14, "with_it": 4.35}, "largest_move_of_a_slab_atom_Å": 0.05, "wavenumbers_cm-1": "40 49 59 86 99 119 128 151 202 219 263 390 424 529 604 736 747 792 837 881 905 922 926 954 999 1016 1026 1085 1104 1145 1152 1173 1194 1210 1227 1241 1251 1269 1282 1310 1320 1342 1374 1400 1418 1421 1429 1432 1449 2445 2616 2779 2901 2910 2925 2929 2932 2951 2959 2967 2978 2992 3011", "poses_and_their_eV_above_it_on_the_structures_mesh": [["no bond to the slab", 0.0], ["no bond to the slab", 0.06], ["no bond to the slab", 0.1]], "structure_Å": "C1 0.00 0.00 3.35; H2 -0.86 0.57 3.75; H3 0.01 0.17 2.25; H4 0.93 0.44 3.74; C5 -0.09 -1.49 3.66; H6 0.79 -2.01 3.25; H7 -0.05 -1.64 4.76; C8 -1.35 -2.17 3.15; H9 -1.35 -2.09 2.01; C10 -1.45 -3.66 3.48; H11 -1.23 -3.80 4.56; H12 -0.73 -4.28 2.92; C13 -2.91 -4.01 3.20; H14 -3.26 -4.94 3.68; H15 -3.03 -4.18 2.09; C16 -3.71 -2.75 3.61; H17 -4.17 -2.90 4.60; H18 -4.54 -2.56 2.91; C19 -2.69 -1.59 3.64; H20 -2.56 -1.21 4.67; H21 -3.02 -0.73 3.03"}, "run_times": ["a search for a fragment's poses with the learned potential PET-MAD (85 atoms): 256 s on 16 vCPUs (AMD EPYC).", "relaxations with a learned potential, and not DFT (85 atoms): 23 s on one shared H100.", "rev-vdW-DF2 relaxation of a slab, 6 runs (64 to 85 atoms): 22 to 354 s each on 16 vCPUs (AMD EPYC, Intel Xeon).", "rev-vdW-DF2 single point on a slab, with a search for lower electronic states, 3 runs (64 to 85 atoms): 13 to 183 s each on 16 vCPUs (AMD EPYC).", "r²SCAN+rVV10 single point on a slab, with a search for lower electronic states, 2 runs (64 to 85 atoms): 68 to 79 s each on 16 vCPUs (AMD EPYC).", "optB88-vdW single point on a slab, with a search for lower electronic states, 2 runs (64 to 85 atoms): 22 to 36 s each on 16 vCPUs (AMD EPYC).", "RPBE single point on a slab, with a search for lower electronic states, 2 runs (64 to 85 atoms): 19 to 28 s each on 16 vCPUs (AMD EPYC).", "rev-vdW-DF2 force constants of an adsorbate by finite differences in the DFT code, 4 runs (85 atoms): 392 to 1,093 s each on 16 vCPUs (AMD EPYC, Intel Xeon)."]}